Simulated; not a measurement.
{"formula": "C2H3KN4O4", "space_group": "P2_1/c", "property": "band gap under pressure", "method": {"name": "r²SCAN+rVV10, from cells of slightly less and more volume with the shape and atoms relaxed, at 0 K", "program": "dft", "known_error": "In our tests of r²SCAN on nine mostly stiff crystals without moments, the gap's dE/d ln V was on average 1.0 eV from the measured one and its dE/dP 7 meV per GPa, though a soft crystal's error per GPa can be many times that."}, "notes": ["The remaining notes are on the crystal's structure and ground state.", "The gap in r²SCAN+rVV10 is typically 20 to 30% too narrow, by our tests."], "caution": "The crystal's structure or ground state is in some doubt; see the notes after the results.", "structure": {"cell": {"a": 6.953, "b": 12.956, "c": 6.817, "beta": 104.86}, "sites": [["K", "4e", 0.2042, 0.1414, 0.4315], ["C", "4e", 0.1899, 0.6566, 0.4979], ["C", "4e", 0.3634, 0.6229, 0.4231], ["O", "4e", 0.1495, 0.5321, 0.1844], ["O", "4e", 0.2952, 0.1261, 0.0225], ["O", "4e", 0.4378, 0.2068, 0.8172], ["O", "4e", 0.461, 0.526, 0.1815], ["N", "4e", 0.0988, 0.7428, 0.4478], ["N", "4e", 0.1377, 0.5882, 0.6251], ["N", "4e", 0.3281, 0.5586, 0.257], ["N", "4e", 0.4494, 0.1515, 0.9721], ["H", "4e", 0.0001, 0.5932, 0.649], ["H", "4e", 0.1674, 0.7163, 0.8577], ["H", "4e", 0.2039, 0.5184, 0.6375]], "relaxed_in": "r²SCAN+rVV10", "starting_structure": "a measured one from the Crystallography Open Database"}, "values": {"gap_slope_with_pressure_meV_per_GPa": -65.3, "gap_slope_with_log_volume_eV": 1.48, "least_direct_gap_slope_with_log_volume_eV": 1.29, "hydrostatic_bulk_modulus_GPa": 22.6}, "ground_state": {"method": "r²SCAN+rVV10", "program": "dft", "energy_above_hull_meV_per_atom": 574, "band_gap_eV": 2.38, "magnetic_order": "none"}, "notes_on_the_results": {"notes": ["With 2% less and more volume (steps of 0.02 in ln V), and the shape and atoms relaxed, the pressure changes by +0.49 and −0.42 GPa, which is a bulk modulus of 22.6 GPa. Each 1% of volume changes a by 0.11%, b by 0.47% and c by 0.39%, and the angles too.", "The r²SCAN+rVV10 gap changes by −29 meV when squeezed and by +30 meV when stretched, so dE/d ln V is 1.48 eV and dE/dP is −65.3 meV per GPa.", "The least direct gap changes by −25 meV when squeezed and by +26 meV when stretched, so its dE/d ln V is 1.29 eV and its dE/dP is −57.0 meV per GPa.", "The remaining notes are on the crystal's structure and ground state.", "Its volume ends 5% smaller than in the measured structure from which it began."]}, "run_times": {"this_property": ["r²SCAN+rVV10 relaxation in a fixed cell, 9 runs (56 atoms, 72 k-points): from 45 s to 2.5 min (both of those: 9 steps) on 16 vCPUs, summing to 16 min.", "r²SCAN+rVV10 single point with band energies, 3 runs (56 atoms, 18 k-points, bands at 31 k-points): 7 to 25 s each on 16 vCPUs, summing to 41 s.", "Together these used 4.4 vCPU-hours."]}}